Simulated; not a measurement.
{"property": "capture of carriers at a defect's level", "host": "In₀.₅Ga₀.₅As, with In and Ga in alternate (001) planes (the real alloy is mostly random)", "formula": "InGaAs2", "space_group": "P-4m2", "defect": "Ti on a site of Ga", "symbol": "Ti_Ga", "level": "(+1/0)", "series": ["Capture at the levels of Ti_Ga in In₀.₅Ga₀.₅As, with In and Ga in alternate (001) planes (the real alloy is mostly random)", "Capture at the (+1/0) level of Ti_Ga in In₀.₅Ga₀.₅As, with In and Ga in alternate (001) planes (the real alloy is mostly random), alone and with a neighbouring defect", "Capture at the (+1/0) level of defects on a site of Ga in In₀.₅Ga₀.₅As, with In and Ga in alternate (001) planes (the real alloy is mostly random)", "Capture at the (+1/0) level of Ti on a cation's site, in several hosts"], "method": "Every value is calculated by DFT, and not measured, in our plane-wave PAW DFT code. Each is under its method's name: the screened hybrid HSE06; DD-r²SCAN, which is r²SCAN with a share of 1/ε∞ = 0.086 of unscreened exact exchange; the middle-range hybrid HISS; or plain r²SCAN, whose gap is too narrow. The cell has 216 sites, on r²SCAN's lattice, with one mean-value k-point and smooth cutoffs centred on 330 eV (HSE06 and HISS) and 360 eV (DD-r²SCAN and r²SCAN). The defect's runs and the band edges take large frozen cores for As. Each charge's start came from a search of many sites, shapes and spins in r²SCAN and HSE06. HSE06 relaxed those starts. To find two states that a downhill path joins, one charge's structure is then given the other charge and relaxed. Each method relaxed both states at those spins, and followed each along the line through the minima, with closed shells kept unpolarised. Lower electronic states were searched for at both minima's structures, and not at the other points. The points take a looser SCF tolerance than the default, which moved a test's energy by under 0.2 meV. Where the carrier leaves its orbital on the defect, the difference of the two curves is extended as a straight line. Levels have Kumagai and Oba's correction (Phys. Rev. B 89, 195205), and count from that method's own band edges. The ions beyond the cell are added, as a second vibration that a point charge displaces, to the relaxation energies, Huang–Rhys factors, light, barriers and cross-sections. Cross-sections follow Alkauskas, Yan and Van de Walle (Phys. Rev. B 90, 075202), on each method's anharmonic curves. All take HSE06's electron–phonon coupling with the bands within 26 meV of the edge, uncorrected for the cell's charge, and a point charge's Sommerfeld factor at HSE06's harmonic mean mass. That analysis is by our own code. There is no spin–orbit coupling, dispersion term, vibrational entropy or narrowing of the gap by vibrations.", "lab_check": {"result": "This kind missed most of the marks that were set before it was compared with measurements. Only its levels passed. The figures are HSE06's, mostly for Si, Ge and GaN, and no gate oxide or silicon nitride was checked.", "levels": "Passed in HSE06 and DD-r²SCAN, and missed in the other two. 55 of 57 were found, and missed by 0.13 eV on average (10% of the gap), and by up to 0.67. DD-r²SCAN's missed by 0.13, HISS's by 0.18 and r²SCAN's by 0.28. Differences within a host missed by 0.14 eV, which is 90% of their mean size, though those over 0.2 eV had the right sign in 93% of pairs. The only three in oxides (Ga₂O₃ and ZnO) were all about 0.4 eV too shallow (34 to 71% of their depth). HSE06's gaps of GaN and AlN are 8% too narrow, and the other hybrids' 5 to 16% too wide. Oxides' gaps may be further off.", "relaxation_energies": "Missed. 20 were too large by 0.17 eV on average (53% of the measured mean), as an offset and not a factor, and the other hybrids' were larger still. In GaN about 0.07 eV of that comes from how the measured ones are defined. Changes within a host were good to 28%, and those over 0.1 eV had the right sign in 96% of pairs. Ten phonon energies were 37% too low, largely as they leave out the ions beyond the cell.", "light": "Missed. All 16 energies were too low, by 0.45 eV on average (17%; DD-r²SCAN's missed by 12% and HISS's by 11%) and by up to 1.3 in ZnO, though changes over 0.2 eV within a host all had the right sign. Ten widths in GaN were within 11% on average, but their order was unreliable.", "cross_sections": "Missed badly. 30 of 44 got a value. The 16 that release under three times their relaxation energy were off by a median factor of 10, and by up to 10⁵. The other 14 were off by a median factor of about 6,000, and by up to 10¹⁰ or more, nearly all too low, as were all 7 at attractive centres.", "barriers": "Missed. The cross-sections' own had a value for only 11, which missed by 0.02 eV on average, or as much as their size. Of the 16 classical barriers on the curves, 8 were under 0.1 eV, and the rest were 0.12 to 2.3 eV. So a high barrier or a small cross-section here doesn't show that the real capture is slow."}, "known_error": "A random sample, of 69 levels of 25 defects, was repeated in HSE06 in a cell about twice as large, at one k-point. In gaps over 2 eV the levels moved by 0.3% of the gap on average, the relaxation energies by 1.5% of their mean and the barriers by 5% of theirs. In narrower gaps those were 1.3%, 7% and 27%, the last mostly in a few cases. Cross-sections typically moved under twofold, but at worst by over 10⁵ (in Ge). By the later, fuller set of those repeats, about one in nine distances between the minima, and one in seven Huang–Rhys factors, moved by 10% or more. Searching 26 crossings in all coordinates changed their barriers by about 20% of their mean, and lowered 5 by over 0.1 eV. In a small cell, VASP's HSE06 repeated 172 sums of the two relaxation energies to 0.3% of their mean in the wider gaps, and to 0.5% in the narrower. In one more it ended in another electronic state, and was 55% higher. A barrier that rests on an extended curve is rough. Searching 47 defects again, with three times the random moves, found a state that was over 0.1 eV lower at 5 of their 154 stable charges (3%), all in oxides.", "definitions": "Q is the mass-weighted distance along the straight line from the higher charge's minimum (x = 0) to the lower's (x = 1). A charge's relaxation energy is its energy at the other's structure above its own minimum. Its phonon energy is from the cell's curvature along Q about that minimum, and its Huang–Rhys factor counts the phonons in its relaxation. A barrier on the curves is the least classical energy at which the two states meet, with the carrier at its band's edge. Tunnelling or a crossing off the line can make a real activation energy far lower, and a repulsive centre's field adds to it. Marcus's is (released − λ)²/4λ, for the mean relaxation energy λ, where the two are within twofold. A capture is inverted if it releases more than the final charge's relaxation energy. Light's energies are vertical ones, between the level and that band's edge. They're given where they lie in the gap and both charges keep the carrier on the defect, and don't show that it glows. A width is at half height, for a Gaussian. It takes one vibration along the line for all those in the cell, and so is narrower than they would give wherever soft and stiff ones both take part. A cross-section is for direct capture by many phonons alone, into one final structure, and is the coefficient over √(3kT/m), with the density-of-states mass. It leaves out capture through excited or hydrogen-like states, other vibrations, Auger capture and light, so a real one can be far larger. The carrier is taken to be in its band, though many oxides trap holes by themselves. A host's atom between the sites, with an empty site beside it, has sometimes just swung aside by about 1 Å, with its bonds whole. A small v is a vacancy.", "notes_with_values_in_HSE06_unless_they_name_another_method": ["Some of these results are doubtful; see the notes after them."], "band_gap_eV": {"HSE06": 0.63, "DD-r²SCAN": 0.65, "HISS": 0.95, "r²SCAN": 0.3}, "level_above_valence_band_eV": {"HSE06": 0.19, "DD-r²SCAN": 0.33, "HISS": -0.07, "r²SCAN": 0.3}, "distance_between_the_minima_u½Å": {"HSE06": 1.64, "DD-r²SCAN": 1.57, "HISS": 1.81, "r²SCAN": 1.42}, "longest_move_of_an_atom_Å": {"HSE06": 0.06, "DD-r²SCAN": 0.06, "HISS": 0.07, "r²SCAN": 0.05}, "part_of_each_relaxation_energy_from_ions_beyond_the_cell_eV": 0.02, "states": [{"charge": 1, "net_spin_μB": 0, "structure_in_HSE06": "One Ti lies on a 4-fold site of Ga, with 4 As at 2.48 Å.", "relaxation_energy_eV": {"HSE06": 0.16, "DD-r²SCAN": 0.14, "HISS": 0.19, "r²SCAN": 0.12}, "phonon_energy_meV": {"HSE06": 21, "DD-r²SCAN": 21, "HISS": 21, "r²SCAN": 20}, "Huang_Rhys_factor": {"HSE06": 7.2, "DD-r²SCAN": 6.5, "HISS": 8.7, "r²SCAN": 5.4}}, {"charge": 0, "net_spin_μB": 1, "structure_in_HSE06": "One Ti lies on a 4-fold site of Ga, with 4 As at 2.54 Å.", "relaxation_energy_eV": {"HSE06": 0.16, "DD-r²SCAN": 0.14, "HISS": 0.2, "r²SCAN": 0.12}, "phonon_energy_meV": {"HSE06": 21, "DD-r²SCAN": 20, "HISS": 21, "r²SCAN": 20}, "Huang_Rhys_factor": {"HSE06": 7.3, "DD-r²SCAN": 6.6, "HISS": 9.0, "r²SCAN": 5.4}}], "electron_capture": {"reaction": "Ti_Ga(+1) + e⁻ → Ti_Ga(0)", "centre": "attractive", "energy_released_eV": {"HSE06": 0.44, "DD-r²SCAN": 0.32, "HISS": 1.01, "r²SCAN": 0.0}, "barrier_on_the_curves_eV": {"HSE06": 0.13, "DD-r²SCAN": 0.06, "HISS": 0.89, "r²SCAN": 0.03}, "Marcus's_barrier_eV": {"HSE06": 0.13, "DD-r²SCAN": 0.06, "HISS": 0.85, "r²SCAN": 0.03}, "emitted_light_eV": {"HSE06": 0.28, "DD-r²SCAN": 0.18, "HISS": 0.81}, "its_width_at_0_K_eV": {"HSE06": 0.14, "DD-r²SCAN": 0.13, "HISS": 0.16}, "absorbed_light_that_frees_the_carrier_eV": {"HSE06": 0.6, "DD-r²SCAN": 0.47, "r²SCAN": 0.11}, "doubts_on_the_cross_section": "An attractive centre often captures much faster through its hydrogen-like states.", "direct_multiphonon_cross_section_at_300_K_cm²": {"HSE06": 1e-17, "DD-r²SCAN": 4.8e-17, "HISS": "under 1e-24", "r²SCAN": 8.4e-17}, "in_HSE06": {"coupling_eV_per_u½Å": 0.0063, "coupling_taken_at": "Ti_Ga(+1)", "Sommerfeld_factor_at_300_K": 2.6, "coefficient_at_300_K_cm³_per_s": 6.1e-10, "cross_section_cm²": {"150 K": 2.7e-18, "450 K": 2.1e-17}, "its_activation_energy_near_300_K_eV": 0.05}}, "hole_capture": {"reaction": "Ti_Ga(0) + h⁺ → Ti_Ga(+1)", "centre": "neutral", "energy_released_eV": {"HSE06": 0.19, "DD-r²SCAN": 0.33, "HISS": -0.07, "r²SCAN": 0.3}, "barrier_on_the_curves_eV": {"HSE06": 0.0, "DD-r²SCAN": 0.06, "HISS": 0.09, "r²SCAN": 0.08}, "Marcus's_barrier_eV": {"HSE06": 0.0, "DD-r²SCAN": 0.06, "HISS": 0.09, "r²SCAN": 0.08}, "emitted_light_eV": {"DD-r²SCAN": 0.19, "r²SCAN": 0.19}, "its_width_at_0_K_eV": {"DD-r²SCAN": 0.13, "r²SCAN": 0.12}, "absorbed_light_that_frees_the_carrier_eV": {"HSE06": 0.35, "DD-r²SCAN": 0.47, "HISS": 0.13}, "doubts_on_the_cross_section": "The coupling along the line is very weak, as it is where symmetry forbids it, so other vibrations, or a band just past the edge, may carry the capture.", "direct_multiphonon_cross_section_at_300_K_cm²": {"HSE06": 6.3e-19, "DD-r²SCAN": 1.6e-19, "HISS": 2.8e-21, "r²SCAN": 1.1e-19}, "its_range_among_the_hybrids_in_decades": 2.4, "in_HSE06": {"coupling_eV_per_u½Å": 0.0001, "coupling_taken_at": "Ti_Ga(+1)", "Sommerfeld_factor_at_300_K": 1.0, "coefficient_at_300_K_cm³_per_s": 1.1e-11, "cross_section_cm²": {"150 K": 1.1e-18, "450 K": 4.4e-19}, "its_activation_energy_near_300_K_eV": -0.02}}, "agreement_between_methods": {"the_level_lies": {"in the gap's lower half": "HSE06", "in the gap's upper half": "DD-r²SCAN", "outside the gap": "HISS and r²SCAN"}, "the_lower_barrier_on_the_curves_is": {"the hole's": "HSE06 and HISS", "neither, within 0.05 eV or both too high": "DD-r²SCAN and r²SCAN"}, "the_electron's_capture_is": {"inverted": "HSE06, DD-r²SCAN and HISS", "not inverted": "r²SCAN"}, "the_hole's_capture_is": {"inverted": "HSE06, DD-r²SCAN and r²SCAN", "not inverted": "HISS"}, "range_of_λ_among_the_hybrids_as_percent_of_its_mean": 33}, "atoms_in_HSE06": {"orbital_that_takes_the_carrier": "By Löwdin's projections at x = 0.5 and one k-point, which can make like atoms differ, it has 85% on Ti1 (mostly d), and 1% on the half of the atoms that is furthest from the defect.", "bonds_and_near_distances_that_change_most_Å_from_+1_to_0": ["As1–Ti1 2.480 → 2.542", "As2–Ti1 2.482 → 2.540", "As3–Ti1 2.482 → 2.540", "As4–Ti1 2.482 → 2.540", "Ga2–As1 2.516 → 2.465", "As2–Ga1 2.515 → 2.465"], "columns": "atom | place at x = 0, in Å from the defect's middle | move to x = 1, in Å | moments at x = 0 and 1, in μB | Bader charges likewise", "nearest_atoms": ["Ti1 | 0.00 0.00 0.00 | 0.00 0.00 0.00 | 0.00 0.95 | 1.58 1.50", "As1 | 0.00 2.09 1.33 | 0.00 0.06 0.02 | 0.00 0.01 | -1.00 -1.01", "As2 | 0.00 -2.09 1.34 | 0.00 -0.06 0.02 | 0.00 0.01 | -1.00 -1.01", "As3 | 2.10 0.01 -1.33 | 0.06 0.00 -0.02 | 0.00 0.01 | -0.99 -1.01", "As4 | -2.10 0.01 -1.33 | -0.06 0.00 -0.02 | 0.00 0.01 | -0.99 -1.01", "Ga1 | 0.00 -4.20 -0.02 | 0.00 -0.01 0.03 | 0.00 0.01 | 0.83 0.82", "Ga2 | 0.00 4.21 -0.02 | 0.00 0.00 0.03 | 0.00 0.01 | 0.83 0.82"]}, "curves_in_HSE06": {"columns": "x | Q in u½Å | the cell's energy in eV above its own minimum, of Ti_Ga(+1) | of Ti_Ga(0). Brackets mark a point that the curve leaves out, as one charge's electrons are changing their state there or before it, and a dash one that wasn't obtained.", "points": ["-4.11 | -6.74 | 2.614 | 3.751", "-3.06 | -5.02 | 1.411 | 2.343", "-2.03 | -3.34 | 0.608 | 1.298", "-1.00 | -1.64 | 0.143 | 0.560", "0.00 | 0.00 | 0.000 | 0.140", "0.25 | 0.41 | 0.009 | 0.078", "0.50 | 0.82 | 0.035 | 0.035", "0.75 | 1.23 | 0.079 | 0.009", "1.00 | 1.64 | 0.140 | 0.000", "2.00 | 3.29 | 0.552 | 0.140", "3.08 | 5.05 | 1.288 | 0.601", "4.17 | 6.85 | 2.342 | 1.402", "5.31 | 8.72 | 3.774 | 2.604"]}, "host_crystal": {"primitive_cell_Å": ["4.1530 0.0000 0.0000", "0.0000 4.1530 0.0000", "0.0000 0.0000 5.9224"], "supercell_matrix": [[3, -3, 0], [3, 3, 0], [0, 0, 3]], "nearest_image_Å": 17.6, "means_over_directions_in_HSE06": {"optical_permittivity": 11.64, "static_permittivity": 14.2, "mean_longitudinal_optical_phonon_meV": 32}, "masses_of_one_band_and_valley_in_HSE06": {"electron": {"density_of_states": 0.037, "harmonic_mean": 0.037}, "hole": {"density_of_states": 0.45, "harmonic_mean": 0.088}}}, "notes_on_the_results": {"notes_with_values_in_HSE06_unless_they_name_another_method": ["At the other charge's structure Ti_Ga(+1) has a lower electronic state than the one whose values are given: by 0.06 eV in HISS (net spin 2 μB).", "In HISS and r²SCAN the level lies outside the gap, so one of the two charges would give up its carrier to a band.", "In this host bonds that should be equal can come out slightly unequal. "]}, "run_times": ["HSE06 relaxation and search for lower electronic states in our DFT code, 3 runs (216 atoms): 36 to 52 s each on one H100.", "HSE06 in our DFT code: both charges' relaxations, the points of both curves, and the searches for lower electronic states (216 atoms): 351 s on one H100.", "HSE06 relaxation of the perfect supercell, and band edges in the primitive cell, in our DFT code (216 atoms): 15 s on one H200.", "HSE06 electron–phonon couplings with the band edges in our DFT code (216 atoms): 100 s on one H100.", "DD-r²SCAN in our DFT code: both charges' relaxations, the points of both curves, and the searches for lower electronic states (216 atoms): 405 s on one H100.", "DD-r²SCAN relaxation of the perfect supercell, and band edges in the primitive cell, in our DFT code (216 atoms): 24 s on one H200.", "HISS in our DFT code: both charges' relaxations, the points of both curves, and the searches for lower electronic states (216 atoms): 546 s on one H100.", "HISS relaxation of the perfect supercell, and band edges in the primitive cell, in our DFT code (216 atoms): 28 s on one H200.", "r²SCAN in our DFT code: both charges' relaxations, the points of both curves, and the searches for lower electronic states (216 atoms): 2,596 s on 32 vCPUs (AMD EPYC 9755).", "r²SCAN relaxation of the perfect supercell, and band edges in the primitive cell, in our DFT code (216 atoms): 65 s on 32 vCPUs (AMD EPYC)."]}